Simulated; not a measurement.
{"series": "Ions by the loss of X from BClX, in the gas", "what_changes": "the ligand X", "about": "These values are gathered from the members' own records, and the series may have further members that aren't given here. A pair of members is compared in the methods that have both. The methods disagree on it if two put it in opposite orders, each by more than any stated margin, and it's otherwise too close to tell if one is within that margin. Signs are counted likewise. A percentage is null where the mean size is within the margin. Agreement between methods doesn't show that they're right.", "quantities": [{"quantity": "the threshold at 0 K of dissociative attachment, with the electron on what is lost, in eV", "methods_and_checks": ["A threshold is the least energy that an electron has to bring for the parts at rest, with no barrier or resonance calculated, and a negative one means that the step gives out energy. Single points in PySCF, in a triple-zeta basis with diffuse functions (quadruple zeta for CCSD(T)), on ωB97X-D3(BJ) structures, with a shared spin–orbit shift and, unless the value is vertical, zero-point energy. A member may never have been made. Each ion has the lowest form that any start reached. Other isomers weren't searched for, and may lie lower. Thresholds of attachment aren't checked against measurements."], "members": [{"member": "e⁻ + BHCl → BCl + H⁻ (X = H)", "ωB97M-V": 1.84, "PBE0-D3(BJ)": 2.29, "r²SCAN-D4": 2.33, "B2GP-PLYP-D3(BJ)": 2.26, "CCSD(T)": 1.85}, {"member": "e⁻ + BMeCl → BCl + CH3⁻ (X = Me)", "ωB97M-V": 2.65, "PBE0-D3(BJ)": 3.11, "r²SCAN-D4": 3.12, "B2GP-PLYP-D3(BJ)": 2.87, "CCSD(T)": 2.55}, {"member": "e⁻ + BEtCl → BCl + C2H5⁻ (X = Et)", "ωB97M-V": 2.78, "PBE0-D3(BJ)": 3.25, "r²SCAN-D4": 3.25, "B2GP-PLYP-D3(BJ)": 3.02, "CCSD(T)": 2.7}, {"member": "e⁻ + BFCl → BCl + F⁻ (X = F)", "ωB97M-V": 1.96, "PBE0-D3(BJ)": 2.36, "r²SCAN-D4": 2.49, "B2GP-PLYP-D3(BJ)": 2.12, "CCSD(T)": 1.9}, {"member": "e⁻ + BCl2 → BCl + Cl⁻ (X = Cl)", "ωB97M-V": -0.21, "PBE0-D3(BJ)": 0.25, "r²SCAN-D4": 0.33, "B2GP-PLYP-D3(BJ)": 0.01, "CCSD(T)": -0.23}, {"member": "e⁻ + BClBr → BCl + Br⁻ (X = Br)", "ωB97M-V": -0.71, "PBE0-D3(BJ)": -0.25, "r²SCAN-D4": -0.17, "B2GP-PLYP-D3(BJ)": -0.48, "CCSD(T)": -0.75}, {"member": "e⁻ + BClI → BCl + I⁻ (X = I)", "ωB97M-V": -1.24, "PBE0-D3(BJ)": -0.74, "r²SCAN-D4": -0.68, "B2GP-PLYP-D3(BJ)": -0.95, "CCSD(T)": -1.24}, {"member": "e⁻ + BCl(NH2) → BCl + NH2⁻ (X = NH2, amido)", "ωB97M-V": 3.31, "PBE0-D3(BJ)": 3.78, "r²SCAN-D4": 3.79, "B2GP-PLYP-D3(BJ)": 3.5, "CCSD(T)": 3.17}, {"member": "e⁻ + BCl(NMe2) → BCl + NMe2⁻ (X = NMe2, dimethylamido)", "ωB97M-V": 3.09, "PBE0-D3(BJ)": 3.49, "r²SCAN-D4": 3.46, "B2GP-PLYP-D3(BJ)": 3.33, "CCSD(T)": 3.06}, {"member": "e⁻ + BCl(NEtMe) → BCl + NEtMe⁻ (X = NEtMe, ethylmethylamido)", "ωB97M-V": 2.96, "PBE0-D3(BJ)": 3.37, "r²SCAN-D4": 3.33, "B2GP-PLYP-D3(BJ)": 3.19, "CCSD(T)": 2.92}, {"member": "e⁻ + BCl(NEt2) → BCl + NEt2⁻ (X = NEt2, diethylamido)", "ωB97M-V": 2.86, "PBE0-D3(BJ)": 3.27, "r²SCAN-D4": 3.21, "B2GP-PLYP-D3(BJ)": 3.09, "CCSD(T)": 2.81}, {"member": "e⁻ + BCl(OH) → BCl + OH⁻ (X = OH, hydroxo)", "ωB97M-V": 2.82, "PBE0-D3(BJ)": 3.25, "r²SCAN-D4": 3.31, "B2GP-PLYP-D3(BJ)": 2.96, "CCSD(T)": 2.7}, {"member": "e⁻ + BCl(OMe) → BCl + OCH3⁻ (X = OMe, methoxo)", "ωB97M-V": 2.53, "PBE0-D3(BJ)": 2.89, "r²SCAN-D4": 2.93, "B2GP-PLYP-D3(BJ)": 2.75, "CCSD(T)": 2.48}, {"member": "e⁻ + BCl(OEt) → BCl + OEt⁻ (X = OEt, ethoxo)", "ωB97M-V": 2.44, "PBE0-D3(BJ)": 2.8, "r²SCAN-D4": 2.82, "B2GP-PLYP-D3(BJ)": 2.65, "CCSD(T)": 2.38}, {"member": "e⁻ + BCl(OiPr) → BCl + OiPr⁻ (X = OiPr, isopropoxo)", "ωB97M-V": 2.38, "PBE0-D3(BJ)": 2.75, "r²SCAN-D4": 2.76, "B2GP-PLYP-D3(BJ)": 2.58, "CCSD(T)": 2.3}, {"member": "e⁻ + BCl(OtBu) → BCl + OtBu⁻ (X = OtBu, tert-butoxo)", "ωB97M-V": 2.34, "PBE0-D3(BJ)": 2.73, "r²SCAN-D4": 2.73, "B2GP-PLYP-D3(BJ)": 2.54, "CCSD(T)": 2.24}], "agreement": {"margin": 0.05, "all methods": {"on_each_member's_sign": {"agree": 15, "disagree": 1}, "on_each_pair's_order": {"agree": 113, "disagree": 3, "too_close_to_tell": 4}}, "PBE0-D3(BJ) against ωB97M-V": {"on_each_member's_sign": {"agree": 15, "disagree": 1}, "on_each_pair's_order": {"agree": 115, "disagree": 0, "too_close_to_tell": 5}, "mean_difference": 0.425, "mean_absolute_difference_as_percent_of_the_mean_size": 18.8, "mean_absolute_difference_in_changes_between_members_as_percent_of_their_mean_size": 3.6}, "r²SCAN-D4 against ωB97M-V": {"on_each_member's_sign": {"agree": 15, "disagree": 1}, "on_each_pair's_order": {"agree": 115, "disagree": 0, "too_close_to_tell": 5}, "mean_difference": 0.451, "mean_absolute_difference_as_percent_of_the_mean_size": 20.0, "mean_absolute_difference_in_changes_between_members_as_percent_of_their_mean_size": 5.9}, "B2GP-PLYP-D3(BJ) against ωB97M-V": {"on_each_member's_sign": {"agree": 15, "disagree": 0, "too_close_to_tell": 1}, "on_each_pair's_order": {"agree": 116, "disagree": 1, "too_close_to_tell": 3}, "mean_difference": 0.228, "mean_absolute_difference_as_percent_of_the_mean_size": 10.1, "mean_absolute_difference_in_changes_between_members_as_percent_of_their_mean_size": 4.2}, "CCSD(T) against ωB97M-V": {"on_each_member's_sign": {"agree": 16, "disagree": 0}, "on_each_pair's_order": {"agree": 116, "disagree": 0, "too_close_to_tell": 4}, "mean_difference": -0.06, "mean_absolute_difference_as_percent_of_the_mean_size": 2.7, "mean_absolute_difference_in_changes_between_members_as_percent_of_their_mean_size": 3.4}}}, {"quantity": "the threshold at 0 K of dissociative ionisation, in eV", "methods_and_checks": ["A threshold is the least energy that an electron has to bring for the parts at rest, with no barrier or resonance calculated, and a negative one means that the step gives out energy. Single points in PySCF, in a triple-zeta basis with diffuse functions (quadruple zeta for CCSD(T)), on ωB97X-D3(BJ) structures, with a shared spin–orbit shift and, unless the value is vertical, zero-point energy. A member may never have been made. Each ion has the lowest form that any start reached. Other isomers weren't searched for, and may lie lower. The check that follows covers only the members that are marked as within it. On 16 measured thresholds of dissociative ionisation (of halomethanes, three hydrides and three carbonyls), ωB97M-V is off by a mean of 0.25 eV (2.1%), which passes the limit of 3% that was set beforehand, as do its trends."], "members": [{"member": "e⁻ + BHCl → BCl⁺ + H + 2 e⁻ (X = H)", "ωB97M-V": 12.53, "PBE0-D3(BJ)": 12.58, "r²SCAN-D4": 12.56, "B2GP-PLYP-D3(BJ)": 12.5, "CCSD(T)": 12.57}, {"member": "e⁻ + BMeCl → BCl⁺ + CH3 + 2 e⁻ (X = Me)", "ωB97M-V": 12.64, "PBE0-D3(BJ)": 12.75, "r²SCAN-D4": 12.54, "B2GP-PLYP-D3(BJ)": 12.56, "CCSD(T)": 12.6}, {"member": "e⁻ + BEtCl → BCl⁺ + C2H5 + 2 e⁻ (X = Et)", "ωB97M-V": 12.47, "PBE0-D3(BJ)": 12.56, "r²SCAN-D4": 12.36, "B2GP-PLYP-D3(BJ)": 12.42, "CCSD(T)": 12.47}, {"member": "e⁻ + BFCl → BCl⁺ + F + 2 e⁻ (X = F)", "ωB97M-V": 15.23, "PBE0-D3(BJ)": 15.29, "r²SCAN-D4": 15.32, "B2GP-PLYP-D3(BJ)": 15.21, "CCSD(T)": 15.24}, {"member": "e⁻ + BCl2 → BCl⁺ + Cl + 2 e⁻ (X = Cl)", "ωB97M-V": 13.32, "PBE0-D3(BJ)": 13.48, "r²SCAN-D4": 13.45, "B2GP-PLYP-D3(BJ)": 13.26, "CCSD(T)": 13.28}, {"member": "e⁻ + BClBr → BCl⁺ + Br + 2 e⁻ (X = Br)", "ωB97M-V": 12.45, "PBE0-D3(BJ)": 12.72, "r²SCAN-D4": 12.7, "B2GP-PLYP-D3(BJ)": 12.5, "CCSD(T)": 12.51}, {"member": "e⁻ + BClI → BCl⁺ + I + 2 e⁻ (X = I)", "ωB97M-V": 11.63, "PBE0-D3(BJ)": 11.94, "r²SCAN-D4": 11.88, "B2GP-PLYP-D3(BJ)": 11.7, "CCSD(T)": 11.69}, {"member": "e⁻ + BCl(NH2) → BCl⁺ + NH2 + 2 e⁻ (X = NH2, amido)", "ωB97M-V": 13.92, "PBE0-D3(BJ)": 14.02, "r²SCAN-D4": 13.87, "B2GP-PLYP-D3(BJ)": 13.88, "CCSD(T)": 13.89}, {"member": "e⁻ + BCl(NMe2) → BCl⁺ + NMe2 + 2 e⁻ (X = NMe2, dimethylamido)", "ωB97M-V": 13.49, "PBE0-D3(BJ)": 13.59, "r²SCAN-D4": 13.41, "B2GP-PLYP-D3(BJ)": 13.53, "CCSD(T)": 13.56}, {"member": "e⁻ + BCl(NEtMe) → BCl⁺ + NEtMe + 2 e⁻ (X = NEtMe, ethylmethylamido)", "ωB97M-V": 13.46, "PBE0-D3(BJ)": 13.56, "r²SCAN-D4": 13.38, "B2GP-PLYP-D3(BJ)": 13.49, "CCSD(T)": 13.54}, {"member": "e⁻ + BCl(NEt2) → BCl⁺ + NEt2 + 2 e⁻ (X = NEt2, diethylamido)", "ωB97M-V": 13.46, "PBE0-D3(BJ)": 13.55, "r²SCAN-D4": 13.36, "B2GP-PLYP-D3(BJ)": 13.5, "CCSD(T)": 13.54}, {"member": "e⁻ + BCl(OH) → BCl⁺ + OH + 2 e⁻ (X = OH, hydroxo)", "ωB97M-V": 14.46, "PBE0-D3(BJ)": 14.53, "r²SCAN-D4": 14.47, "B2GP-PLYP-D3(BJ)": 14.44, "CCSD(T)": 14.47}, {"member": "e⁻ + BCl(OMe) → BCl⁺ + OCH3 + 2 e⁻ (X = OMe, methoxo)", "ωB97M-V": 13.93, "PBE0-D3(BJ)": 13.97, "r²SCAN-D4": 13.87, "B2GP-PLYP-D3(BJ)": 13.99, "CCSD(T)": 14.02}, {"member": "e⁻ + BCl(OEt) → BCl⁺ + OEt + 2 e⁻ (X = OEt, ethoxo)", "note": "OEt keeps 1 imaginary mode, of up to 64i cm⁻¹, which pushing the atoms that way didn't remove.", "ωB97M-V": 13.93, "PBE0-D3(BJ)": 13.97, "r²SCAN-D4": 13.86, "B2GP-PLYP-D3(BJ)": 13.99, "CCSD(T)": 14.03}, {"member": "e⁻ + BCl(OiPr) → BCl⁺ + OiPr + 2 e⁻ (X = OiPr, isopropoxo)", "ωB97M-V": 14.04, "PBE0-D3(BJ)": 14.08, "r²SCAN-D4": 13.98, "B2GP-PLYP-D3(BJ)": 14.09, "CCSD(T)": 14.12}, {"member": "e⁻ + BCl(OtBu) → BCl⁺ + OtBu + 2 e⁻ (X = OtBu, tert-butoxo)", "ωB97M-V": 14.05, "PBE0-D3(BJ)": 14.09, "r²SCAN-D4": 13.98, "B2GP-PLYP-D3(BJ)": 14.1, "CCSD(T)": 14.12}], "agreement": {"margin": 0.05, "all methods": {"on_each_member's_sign": {"agree": 16, "disagree": 0}, "on_each_pair's_order": {"agree": 105, "disagree": 4, "too_close_to_tell": 11}}, "PBE0-D3(BJ) against ωB97M-V": {"on_each_member's_sign": {"agree": 16, "disagree": 0}, "on_each_pair's_order": {"agree": 109, "disagree": 1, "too_close_to_tell": 10}, "mean_difference": 0.104, "mean_absolute_difference_as_percent_of_the_mean_size": 0.8, "mean_absolute_difference_in_changes_between_members_as_percent_of_their_mean_size": 7.7}, "r²SCAN-D4 against ωB97M-V": {"on_each_member's_sign": {"agree": 16, "disagree": 0}, "on_each_pair's_order": {"agree": 106, "disagree": 4, "too_close_to_tell": 10}, "mean_difference": -0.00125, "mean_absolute_difference_as_percent_of_the_mean_size": 0.7, "mean_absolute_difference_in_changes_between_members_as_percent_of_their_mean_size": 12.2}, "B2GP-PLYP-D3(BJ) against ωB97M-V": {"on_each_member's_sign": {"agree": 16, "disagree": 0}, "on_each_pair's_order": {"agree": 111, "disagree": 0, "too_close_to_tell": 9}, "mean_difference": 0.00937, "mean_absolute_difference_as_percent_of_the_mean_size": 0.3, "mean_absolute_difference_in_changes_between_members_as_percent_of_their_mean_size": 5.6}, "CCSD(T) against ωB97M-V": {"on_each_member's_sign": {"agree": 16, "disagree": 0}, "on_each_pair's_order": {"agree": 111, "disagree": 0, "too_close_to_tell": 9}, "mean_difference": 0.04, "mean_absolute_difference_as_percent_of_the_mean_size": 0.4, "mean_absolute_difference_in_changes_between_members_as_percent_of_their_mean_size": 5.3}}}, {"quantity": "the threshold at 0 K of dissociative attachment, with the electron on what remains, in eV", "methods_and_checks": ["A threshold is the least energy that an electron has to bring for the parts at rest, with no barrier or resonance calculated, and a negative one means that the step gives out energy. Single points in PySCF, in a triple-zeta basis with diffuse functions (quadruple zeta for CCSD(T)), on ωB97X-D3(BJ) structures, with a shared spin–orbit shift and, unless the value is vertical, zero-point energy. A member may never have been made. Each ion has the lowest form that any start reached. Other isomers weren't searched for, and may lie lower. Thresholds of attachment aren't checked against measurements."], "members": [{"member": "e⁻ + BHCl → BCl⁻ + H (X = H)", "ωB97M-V": 2.73, "PBE0-D3(BJ)": 2.76, "r²SCAN-D4": 2.81, "B2GP-PLYP-D3(BJ)": 2.83, "CCSD(T)": 2.7}, {"member": "e⁻ + BMeCl → BCl⁻ + CH3 (X = Me)", "ωB97M-V": 2.83, "PBE0-D3(BJ)": 2.92, "r²SCAN-D4": 2.79, "B2GP-PLYP-D3(BJ)": 2.89, "CCSD(T)": 2.73}, {"member": "e⁻ + BEtCl → BCl⁻ + C2H5 (X = Et)", "ωB97M-V": 2.66, "PBE0-D3(BJ)": 2.74, "r²SCAN-D4": 2.61, "B2GP-PLYP-D3(BJ)": 2.75, "CCSD(T)": 2.6}, {"member": "e⁻ + BFCl → BCl⁻ + F (X = F)", "ωB97M-V": 5.43, "PBE0-D3(BJ)": 5.46, "r²SCAN-D4": 5.58, "B2GP-PLYP-D3(BJ)": 5.54, "CCSD(T)": 5.37}, {"member": "e⁻ + BCl2 → BCl⁻ + Cl (X = Cl)", "ωB97M-V": 3.51, "PBE0-D3(BJ)": 3.65, "r²SCAN-D4": 3.7, "B2GP-PLYP-D3(BJ)": 3.59, "CCSD(T)": 3.42}, {"member": "e⁻ + BClBr → BCl⁻ + Br (X = Br)", "ωB97M-V": 2.65, "PBE0-D3(BJ)": 2.9, "r²SCAN-D4": 2.96, "B2GP-PLYP-D3(BJ)": 2.82, "CCSD(T)": 2.64}, {"member": "e⁻ + BClI → BCl⁻ + I (X = I)", "ωB97M-V": 1.82, "PBE0-D3(BJ)": 2.11, "r²SCAN-D4": 2.13, "B2GP-PLYP-D3(BJ)": 2.03, "CCSD(T)": 1.82}, {"member": "e⁻ + BCl(NH2) → BCl⁻ + NH2 (X = NH2, amido)", "ωB97M-V": 4.11, "PBE0-D3(BJ)": 4.2, "r²SCAN-D4": 4.12, "B2GP-PLYP-D3(BJ)": 4.21, "CCSD(T)": 4.02}, {"member": "e⁻ + BCl(NMe2) → BCl⁻ + NMe2 (X = NMe2, dimethylamido)", "ωB97M-V": 3.69, "PBE0-D3(BJ)": 3.77, "r²SCAN-D4": 3.66, "B2GP-PLYP-D3(BJ)": 3.85, "CCSD(T)": 3.7}, {"member": "e⁻ + BCl(NEtMe) → BCl⁻ + NEtMe (X = NEtMe, ethylmethylamido)", "ωB97M-V": 3.65, "PBE0-D3(BJ)": 3.74, "r²SCAN-D4": 3.63, "B2GP-PLYP-D3(BJ)": 3.82, "CCSD(T)": 3.67}, {"member": "e⁻ + BCl(NEt2) → BCl⁻ + NEt2 (X = NEt2, diethylamido)", "ωB97M-V": 3.65, "PBE0-D3(BJ)": 3.73, "r²SCAN-D4": 3.62, "B2GP-PLYP-D3(BJ)": 3.83, "CCSD(T)": 3.67}, {"member": "e⁻ + BCl(OH) → BCl⁻ + OH (X = OH, hydroxo)", "ωB97M-V": 4.65, "PBE0-D3(BJ)": 4.71, "r²SCAN-D4": 4.72, "B2GP-PLYP-D3(BJ)": 4.77, "CCSD(T)": 4.6}, {"member": "e⁻ + BCl(OMe) → BCl⁻ + OCH3 (X = OMe, methoxo)", "ωB97M-V": 4.12, "PBE0-D3(BJ)": 4.15, "r²SCAN-D4": 4.12, "B2GP-PLYP-D3(BJ)": 4.31, "CCSD(T)": 4.15}, {"member": "e⁻ + BCl(OEt) → BCl⁻ + OEt (X = OEt, ethoxo)", "note": "OEt keeps 1 imaginary mode, of up to 64i cm⁻¹, which pushing the atoms that way didn't remove.", "ωB97M-V": 4.12, "PBE0-D3(BJ)": 4.14, "r²SCAN-D4": 4.12, "B2GP-PLYP-D3(BJ)": 4.32, "CCSD(T)": 4.16}, {"member": "e⁻ + BCl(OiPr) → BCl⁻ + OiPr (X = OiPr, isopropoxo)", "ωB97M-V": 4.23, "PBE0-D3(BJ)": 4.26, "r²SCAN-D4": 4.23, "B2GP-PLYP-D3(BJ)": 4.42, "CCSD(T)": 4.26}, {"member": "e⁻ + BCl(OtBu) → BCl⁻ + OtBu (X = OtBu, tert-butoxo)", "ωB97M-V": 4.24, "PBE0-D3(BJ)": 4.27, "r²SCAN-D4": 4.24, "B2GP-PLYP-D3(BJ)": 4.43, "CCSD(T)": 4.25}], "agreement": {"margin": 0.05, "all methods": {"on_each_member's_sign": {"agree": 16, "disagree": 0}, "on_each_pair's_order": {"agree": 105, "disagree": 5, "too_close_to_tell": 10}}, "PBE0-D3(BJ) against ωB97M-V": {"on_each_member's_sign": {"agree": 16, "disagree": 0}, "on_each_pair's_order": {"agree": 109, "disagree": 1, "too_close_to_tell": 10}, "mean_difference": 0.0887, "mean_absolute_difference_as_percent_of_the_mean_size": 2.4, "mean_absolute_difference_in_changes_between_members_as_percent_of_their_mean_size": 7.6}, "r²SCAN-D4 against ωB97M-V": {"on_each_member's_sign": {"agree": 16, "disagree": 0}, "on_each_pair's_order": {"agree": 106, "disagree": 4, "too_close_to_tell": 10}, "mean_difference": 0.0594, "mean_absolute_difference_as_percent_of_the_mean_size": 2.2, "mean_absolute_difference_in_changes_between_members_as_percent_of_their_mean_size": 12.1}, "B2GP-PLYP-D3(BJ) against ωB97M-V": {"on_each_member's_sign": {"agree": 16, "disagree": 0}, "on_each_pair's_order": {"agree": 111, "disagree": 0, "too_close_to_tell": 9}, "mean_difference": 0.145, "mean_absolute_difference_as_percent_of_the_mean_size": 4.0, "mean_absolute_difference_in_changes_between_members_as_percent_of_their_mean_size": 5.5}, "CCSD(T) against ωB97M-V": {"on_each_member's_sign": {"agree": 16, "disagree": 0}, "on_each_pair's_order": {"agree": 111, "disagree": 0, "too_close_to_tell": 9}, "mean_difference": -0.0206, "mean_absolute_difference_as_percent_of_the_mean_size": 1.1, "mean_absolute_difference_in_changes_between_members_as_percent_of_their_mean_size": 5.4}}}]}